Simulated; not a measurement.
{"formula": "K3VBr6", "space_group": "R-3c", "property": "a calculation that gave no result", "of": {"calculation": "magnetocrystalline anisotropy", "settings": {"functional": "r2SCAN", "self-consistent": false}}, "method": {"name": "magnetocrystalline anisotropy, for the crystal as relaxed in r²SCAN+U+rVV10 (U = 1 eV on V)", "program": "dft"}, "notes": ["The remaining notes are on the crystal's structure and ground state.", "In our tests on five chlorides and bromides, the gap in r²SCAN with a U was up to 1.5 eV too narrow.", "r²SCAN+U+rVV10 can choose the wrong magnetic order, or give one to a crystal that really has none."], "caution": "The crystal's structure or ground state is in some doubt; see the notes after the results.", "structure": {"cell": {"a": 12.399, "c": 14.382}, "sites": [["K", "18e", 0.3774, 0, 0.25], ["V", "6b", 0, 0, 0], ["Br", "36f", 0.0291, 0.1806, 0.3957]], "relaxed_in": "r²SCAN+U+rVV10 (U = 1 eV on V)", "starting_structure": "a guess, made by putting other elements into another crystal's structure, and relaxing or resizing it with learned potentials"}, "ground_state": {"method": "r²SCAN+U+rVV10", "program": "dft", "energy_above_hull_meV_per_atom": 0, "magnetic_order": "antiferromagnetic", "kind_of_order_is_decided_in_this_method": false}, "notes_on_the_results": {"notes": ["The anisotropy is not settled, since the spins' response to spin–orbit coupling comes out unstable in second variation. Self-consistent runs, which don't need that response, weren't made. An unstable response may be the method's fault, or the calculated collinear order may be no minimum.", "The remaining notes are on the crystal's structure and ground state.", "An estimate puts this formula's other structure higher. It rests on a stored DFT result in the DFT code's r²SCAN+U, shifted by a fit to the scale of the DFT code's r²SCAN+U+rVV10. Only the shift depends on a structure that a learned potential relaxed.", "The magnetic order is undecided, since the lowest states are too close to rank with confidence. The spins lie 7.2 Å or more apart and hardly couple, so they would be paramagnetic at all but the lowest temperatures.", "The gap depends on the order: in r²SCAN+U+rVV10 and on the same k-points, another state, with a net moment of 2.0 μB per formula unit, has a gap that is 0.12 eV narrower."]}, "run_times": {"this_calculation": ["r²SCAN single point with force-theorem magnetic anisotropy, stopped by an error, 3 runs (20 atoms, 3×3×3 k-mesh, spin-polarised): 21 s to 2.8 min each on 16 vCPUs, summing to 3.8 min.", "r²SCAN single point (20 atoms, 3×3×3 k-mesh, spin-polarised): 31 s on 16 vCPUs (Intel Xeon).", "pymatgen, Ewald sums of magnetic dipoles: 1 s on 4 vCPUs (AMD EPYC).", "Together these used 69 vCPU-minutes."]}}